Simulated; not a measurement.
{"material": "C2/c Cu₆Sn₅(110) on P6₃/mmc Sm(0001)", "family": "joints between two conductors", "design": {"substrate": "Sm", "film": "Cu6Sn5", "fit": 1}, "method": "One abrupt interface between two stoichiometric slabs in vacuum, at 0 K, with the film strained to the substrate. Indices are on the axes of each space group's standard setting. Each crystal was relaxed beforehand in r²SCAN+rVV10 in VASP. The learned potential PET-MAD ranked its faces and endings, and with D3 chose the arrangement, and but for magnetic metals and some other magnets set the film's thinning and inner displacements and each slab's far face, which DFT holds as they are. r²SCAN+rVV10 in our DFT code (PAW, 480 eV, dipole correction) relaxed up to 6 Å on each side of the interface, and the same atoms of each slab alone, for up to three pairs of endings. The values are those of the pair with the highest work of separation less the cost of its two cuts, which is the potential's less what the bare slabs gain in DFT.", "check_against_measurements": {"summary": "The works were compared with published values for 30 pairs. The 6 pairs of solid elements, whose values rest on estimated surface energies, were 0.27 J/m² off (root mean square), but the 24 of a metal on a carbide, nitride or boride, mostly measured as liquid drops and then raised by 28% (the median by which the solid metals' calculated surface energies exceed their liquids' measured surface tensions), were 1.3 J/m² too high on average, and their differences hardly beat predicting none (1.15 against 1.26 J/m²). The work functions of 41 faces, nearly all of elements, were 0.31 eV off, and 0.11 eV too low on average. Works between other compounds, and the distance, are unchecked. About a fifth of the library was added after this comparison: most of its magnets, ordered alloys and semimetals, every crystal of over 24 atoms, and those with Pr, Nd or a noble gas.", "properties": {"work of separation": {"bar": "missed, with an error in a change of 1.18 J/m², against a bar of 0.45 and 1.44 for predicting no change", "least_change_taken_as_resolved": "1.45 J/m²"}, "contact potential": {"bar": "missed, with an error in a change of 0.41 eV, against a bar of 0.30 and 0.82 for predicting no change", "least_change_taken_as_resolved": "0.45 eV"}}}, "known_limit": "Where our DFT code holds a lanthanide's 4f shell in the core, it uses pslibrary's PAW files with an added f projector. That projector was set by agreement with VASP, so a repeat in VASP isn't wholly independent.", "warnings": ["The 4f electrons of Sm are held in the core, as for a trivalent atom, by pslibrary's PAW files with an added f projector that was set by agreement with VASP.", "Nothing tests how far the two crystals would react in time, or whether this interface could be grown. Other faces, endings or oxygen contents can give very different values."], "caution": "Some of these results are doubtful; see the notes after them.", "substrate": {"formula": "Sm", "space_group": "P6_3/mmc", "lattice_lengths_A": [3.631, 3.631, 11.685], "face": "(0001)", "cells_in_the_ending": 1, "outer_planes_before_relaxing": "Sm, Sm at 2.9 Å", "bare_work_function_eV": 3.36}, "film": {"formula": "Cu6Sn5", "space_group": "C2/c", "lattice_lengths_A": [10.944, 7.237, 9.824], "face": "(110)", "cells_in_the_ending": 1, "outer_planes_before_relaxing": "Cu₂, Sn at 0.3 Å, Cu₂Sn₂ at 1.3 Å, Cu at 1.6 Å", "on_the_relaxed_bare_face": "each element's outermost atom lies at a depth of 0.0 Å for Sn and 0.2 Å for Cu", "note": "The lattice lengths are the unstrained crystal's, and the bare levels the strained film's.", "bare_work_function_eV": 4.39}, "fit": "2 cells of Cu₆Sn₅(110) on 11 of Sm(0001), with [001] along [5-4-10], in 125.6 Å² and 132 atoms; the film is strained by +2.9% and −4.6% in the plane and +1.0% along its normal", "values": {"work_of_separation_J_per_m2": 2.69, "shortest_distance_across_A": 2.77, "contact_potential_eV": 1.03}, "standard_errors": {}, "definitions": {"work_of_separation_J_per_m2": "The energy to part the interface into two relaxed slabs, with the film still strained.", "shortest_distance_across_A": "The shortest distance between an atom of the substrate and one of the film.", "contact_potential_eV": "The film's work function less the substrate's, on the bare faces that join."}, "search": ["the learned potential PET-MAD, with D3's dispersion, relaxed 48 placings of 3 pairs of endings, and has a work of separation of 2.90 J/m² for this one", "Sm ends, before relaxing and in one cell of its face, in Sm, Sm at 2.9 Å", "Cu₆Sn₅ ends, before relaxing and in one cell of its face, in Cu₂, Sn at 0.3 Å, Cu₂Sn₂ at 1.3 Å, Cu at 1.6 Å", "the potential has no spin, and was given Y in place of Sm"], "other_endings": ["in the same DFT with Cu₆Sn₅ ending in CuSn, Cu₂Sn₂ at 1.0 Å, Cu at 1.3 Å, Sn at 1.9 Å (the cut goes through a plane of Cu₂Sn, and leaves it partly filled, with CuSn), which ranks 0.20 J/m² behind: contact potential +1.10 eV and work of separation 2.56 J/m², with a bare work function of 4.46 eV for Cu₆Sn₅ and Cu–Sm nearest across (its joined cell's furthest atom, of Cu, moved 2.43 Å; less sure, for a rearranged joined cell)", "in the same DFT with Cu₆Sn₅ ending in Sn, CuSn at 0.7 Å, CuSn at 1.1 Å, Cu₂Sn₂ at 2.1 Å, which ranks 0.42 J/m² behind: contact potential +1.07 eV and work of separation 2.33 J/m², with a bare work function of 4.43 eV for Cu₆Sn₅ and Cu–Sm nearest across (its joined cell's furthest atom, of Sn, moved 0.76 Å)"], "bonding": "shortest distance across 2.77 Å (Cu–Sm, the film's atom first); contacts within 1.17 times their covalent radii and 0.7 Å of both atoms' shortest: Cu–Sm 26.3 per nm² at 2.77–3.60 Å, Sn–Sm 15.1 per nm² at 3.05–3.42 Å", "structure": {"cell_A": [[-1.816, 9.435, 0.0], [-12.71, -3.145, 0.0], [0.0, 0.0, 35.84]], "symbols": "Sm Sm Sm Sm Sm Sm Sm Sm Sm Sm Sm Sm Sm Sm Sm Sm Sm Sm Sm Sm Sm Sm Sm Sm Sm Sm Sm Sm Sm Sm Sm Sm Sm Sm Sm Sm Sm Sm Sm Sm Sm Sm Sm Sm Sn Sn Cu Cu Sn Sn Sn Cu Cu Cu Sn Cu Cu Sn Cu Cu Cu Sn Sn Sn Cu Cu Sn Sn Cu Cu Sn Sn Sn Cu Cu Cu Sn Cu Cu Sn Cu Cu Cu Sn Sn Sn Cu Cu Sn Sn Cu Cu Sn Sn Sn Cu Cu Cu Sn Cu Cu Sn Cu Cu Cu Sn Sn Sn Cu Cu Sn Sn Cu Cu Sn Sn Sn Cu Cu Cu Sn Cu Cu Sn Cu Cu Cu Sn Sn Sn Cu Cu", "substrate_atoms": 44, "positions_from_the_learned_potential_A": [[-10.89, 2.09, 7.08], [-10.89, 0.0, 9.87], [-8.99, 1.01, 13.03], [-10.9, -0.05, 16.16], [-12.71, 5.23, 7.08], [-12.7, 3.15, 9.87], [-11.01, 4.2, 12.69], [-12.84, 3.42, 15.89], [-7.26, 2.09, 7.08], [-7.26, 0.0, 9.87], [-5.46, 0.87, 12.75], [-7.11, -0.47, 15.84], [-9.08, 5.23, 7.08], [-9.07, 3.15, 9.87], [-7.22, 4.18, 12.65], [-9.16, 3.63, 15.4], [-9.08, -1.06, 7.08], [-10.89, 6.29, 9.87], [-9.02, 7.18, 12.84], [-11.12, 6.34, 15.49], [-3.63, 2.09, 7.08], [-3.63, 0.0, 9.87], [-1.97, 1.16, 12.75], [-3.47, -0.01, 16.16], [-5.45, 5.23, 7.08], [-5.44, 3.15, 9.87], [-3.67, 4.2, 12.82], [-5.8, 2.72, 15.45], [-5.45, -1.06, 7.08], [-7.26, 6.29, 9.87], [-5.37, 7.43, 12.79], [-6.72, 6.07, 15.71], [-12.71, -1.06, 7.08], [-14.52, 6.29, 9.87], [-10.83, -1.95, 12.7], [-0.07, 0.3, 15.22], [-1.81, 5.23, 7.08], [-1.81, 3.15, 9.87], [-12.73, 1.04, 13.05], [-1.94, 3.33, 16.07], [-3.63, 8.38, 7.08], [-3.63, 6.29, 9.87], [-1.76, 7.37, 12.68], [-3.47, 6.42, 15.46], [-10.24, -1.19, 28.76], [-6.99, -1.07, 28.33], [-11.42, 1.0, 27.83], [-12.56, 5.86, 27.75], [-9.93, 4.95, 27.96], [-6.09, 4.85, 27.04], [-7.34, 1.73, 27.01], [-9.85, 2.57, 26.73], [-10.72, 7.16, 26.63], [-8.19, 6.46, 26.56], [-10.09, -0.01, 25.88], [-8.32, 4.09, 25.62], [-7.41, -0.63, 25.55], [-12.95, 6.59, 25.19], [-8.53, 1.72, 24.6], [-5.97, 1.01, 24.47], [-6.86, 5.65, 24.41], [-9.56, 6.32, 24.36], [-10.62, 3.4, 24.28], [-6.82, 3.27, 23.32], [-10.61, 0.85, 23.33], [-11.69, 5.52, 23.03], [-7.92, -0.15, 22.88], [-10.95, -1.51, 22.2], [-9.03, 2.22, 22.03], [-10.13, 6.96, 21.72], [-7.55, 6.1, 21.85], [-10.13, 4.36, 20.9], [-11.23, 1.36, 20.74], [-7.5, 3.73, 20.79], [-6.55, -1.06, 20.73], [-12.15, 6.07, 20.43], [-7.5, 1.29, 19.88], [-12.45, 3.69, 19.49], [-11.46, -1.08, 19.44], [-8.59, -1.82, 18.99], [-5.79, 1.13, 17.71], [-9.7, 0.44, 18.77], [-10.73, 5.05, 18.3], [-7.14, 7.78, 18.32], [-7.86, 4.18, 18.19], [-10.67, 2.57, 17.81], [-8.18, 1.68, 17.24], [-8.99, 6.35, 17.17], [-3.89, 0.39, 28.76], [-0.64, 0.5, 28.33], [-5.07, 2.57, 27.83], [-6.21, 7.43, 27.75], [-3.58, 6.52, 27.96], [-12.44, 3.28, 27.04], [-0.98, 3.3, 27.01], [-3.5, 4.14, 26.73], [-4.37, 8.73, 26.63], [-1.83, 8.03, 26.56], [-3.74, 1.56, 25.88], [-1.96, 5.66, 25.62], [-1.06, 0.94, 25.55], [-6.59, 8.17, 25.19], [-2.17, 3.29, 24.6], [-12.32, -0.56, 24.47], [-13.22, 4.08, 24.41], [-3.2, 7.89, 24.36], [-4.27, 4.97, 24.28], [-13.18, 1.7, 23.32], [-4.25, 2.42, 23.33], [-5.33, 7.09, 23.03], [-1.56, 1.42, 22.88], [-4.55, 0.05, 22.37], [-2.71, 3.86, 22.12], [-3.68, 8.5, 21.81], [-13.83, 4.53, 21.79], [-3.75, 5.99, 20.91], [-4.84, 3.03, 20.63], [-1.14, 5.26, 20.75], [-0.19, 0.53, 20.65], [-5.8, 7.64, 20.6], [-1.54, 2.81, 19.96], [-6.03, 5.36, 19.64], [-4.89, 0.52, 19.83], [-2.36, -0.13, 19.31], [-12.64, 0.94, 18.33], [-3.56, 2.04, 18.32], [-4.63, 6.91, 18.24], [-13.14, 6.09, 17.96], [-1.99, 5.88, 18.28], [-4.56, 4.35, 17.66], [-0.74, 1.48, 17.84], [-2.76, 8.28, 17.41]], "relaxed_positions_A": [[-10.89, 2.09, 7.08], [-10.89, 0.0, 9.87], [-8.97, 1.04, 13.03], [-10.93, -0.12, 16.24], [-12.71, 5.23, 7.08], [-12.7, 3.15, 9.87], [-11.03, 4.17, 12.69], [-12.81, 3.42, 15.98], [-7.26, 2.09, 7.08], [-7.26, 0.0, 9.87], [-5.43, 0.86, 12.71], [-7.09, -0.49, 15.91], [-9.08, 5.23, 7.08], [-9.07, 3.15, 9.87], [-7.23, 4.19, 12.66], [-9.21, 3.67, 15.47], [-9.08, -1.06, 7.08], [-10.89, 6.29, 9.87], [-9.0, 7.19, 12.8], [-11.12, 6.36, 15.48], [-3.63, 2.09, 7.08], [-3.63, 0.0, 9.87], [-1.98, 1.15, 12.74], [-3.44, 0.01, 16.25], [-5.45, 5.23, 7.08], [-5.44, 3.15, 9.87], [-3.69, 4.18, 12.78], [-5.82, 2.7, 15.4], [-5.45, -1.06, 7.08], [-7.26, 6.29, 9.87], [-5.38, 7.44, 12.81], [-6.66, 6.06, 15.81], [-12.71, -1.06, 7.08], [-14.52, 6.29, 9.87], [-10.84, -1.92, 12.71], [-0.09, 0.26, 15.21], [-1.81, 5.23, 7.08], [-1.81, 3.15, 9.87], [-12.72, 1.03, 13.0], [-1.93, 3.34, 16.07], [-3.63, 8.38, 7.08], [-3.63, 6.29, 9.87], [-1.75, 7.33, 12.67], [-3.45, 6.39, 15.48], [-10.28, -1.2, 28.83], [-7.02, -1.08, 28.41], [-11.45, 0.99, 27.91], [-12.6, 5.84, 27.83], [-9.96, 4.93, 28.04], [-6.12, 4.84, 27.12], [-7.37, 1.72, 27.08], [-9.88, 2.55, 26.81], [-10.75, 7.15, 26.71], [-8.22, 6.44, 26.64], [-10.12, -0.03, 25.96], [-8.35, 4.08, 25.7], [-7.45, -0.65, 25.63], [-12.98, 6.58, 25.27], [-8.56, 1.71, 24.68], [-6.0, 1.0, 24.55], [-6.9, 5.64, 24.49], [-9.59, 6.3, 24.44], [-10.66, 3.39, 24.36], [-6.86, 3.25, 23.4], [-10.64, 0.83, 23.41], [-11.72, 5.5, 23.11], [-7.95, -0.16, 22.96], [-10.99, -1.52, 22.27], [-9.05, 2.2, 22.11], [-10.16, 6.96, 21.79], [-7.59, 6.09, 21.92], [-10.16, 4.36, 21.0], [-11.26, 1.34, 20.8], [-7.51, 3.73, 20.87], [-6.56, -1.06, 20.8], [-12.17, 6.07, 20.5], [-7.51, 1.29, 19.95], [-12.49, 3.72, 19.55], [-11.49, -1.08, 19.49], [-8.59, -1.87, 19.05], [-5.8, 1.24, 17.79], [-9.67, 0.38, 18.86], [-10.76, 5.01, 18.38], [-7.16, 7.79, 18.4], [-7.78, 4.11, 18.24], [-10.65, 2.52, 17.93], [-8.21, 1.68, 17.31], [-8.98, 6.26, 17.31], [-3.92, 0.37, 28.83], [-0.67, 0.49, 28.41], [-5.1, 2.56, 27.91], [-6.24, 7.42, 27.83], [-3.61, 6.51, 28.04], [-12.47, 3.26, 27.12], [-1.01, 3.29, 27.08], [-3.53, 4.13, 26.81], [-4.4, 8.72, 26.71], [-1.87, 8.02, 26.64], [-3.77, 1.55, 25.96], [-1.99, 5.65, 25.7], [-1.09, 0.92, 25.63], [-6.63, 8.15, 25.27], [-2.21, 3.28, 24.68], [-12.36, -0.57, 24.55], [-13.25, 4.06, 24.49], [-3.23, 7.88, 24.44], [-4.3, 4.96, 24.36], [-13.21, 1.68, 23.4], [-4.29, 2.41, 23.41], [-5.37, 7.08, 23.11], [-1.59, 1.41, 22.96], [-4.58, 0.03, 22.44], [-2.72, 3.83, 22.19], [-3.72, 8.51, 21.88], [-13.86, 4.53, 21.87], [-3.78, 5.97, 21.03], [-4.85, 3.0, 20.72], [-1.15, 5.26, 20.84], [-0.19, 0.52, 20.74], [-5.82, 7.62, 20.66], [-1.51, 2.81, 20.04], [-6.03, 5.34, 19.71], [-4.89, 0.51, 19.88], [-2.36, -0.13, 19.38], [-12.69, 0.94, 18.37], [-3.54, 2.07, 18.44], [-4.64, 6.9, 18.32], [-13.13, 6.13, 17.99], [-2.02, 5.87, 18.37], [-4.58, 4.3, 17.72], [-0.75, 1.46, 17.88], [-2.73, 8.25, 17.52]], "largest_force_eV_per_A": 0.029}, "notes_on_the_results": {"warnings": ["The joined cell has rearranged, moving an atom of Cu in Cu₆Sn₅ by 2.4 Å, and another search could end elsewhere.", "Alone, the slab of Cu₆Sn₅ has rearranged, moving an atom of Cu by 2.8 Å. Its bare levels are that slab's, and the work is measured against it."]}, "run_times": ["structure search with the learned potential PET-MAD and D3 (132 atoms): 435 s on 16 vCPUs (AMD EPYC).", "r²SCAN+rVV10 relaxation of a slab in our DFT code, 6 runs (88 to 132 atoms): 150 to 647 s each on 16 vCPUs (Intel Xeon).", "r²SCAN+rVV10 single point of a slab in our DFT code, 3 runs (132 atoms): 357 to 638 s each on 60 vCPUs (AMD EPYC, Intel Xeon).", "r²SCAN+rVV10 relaxation of a slab in our DFT code (44 atoms): 280 s on 16 vCPUs (Intel Xeon).", "r²SCAN+rVV10 single point of a slab in our DFT code (44 atoms): 256 s on 16 vCPUs (Intel Xeon).", "r²SCAN+rVV10 single point of a slab in our DFT code, 3 runs (88 atoms): 286 to 496 s each on 16 vCPUs (Intel Xeon)."]}